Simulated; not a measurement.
{"formula": "Sr2ScGaO5", "space_group": "Ima2", "property": "point defect", "of": {"defect": "F on O's site", "site": ["O", "8c", 0.012, 0.7465, 0.2459]}, "method": {"name": "HSE06 supercell at one k-point, with the atoms held where r²SCAN left them after a search in PBEsol, and corrected for its size", "program": "VASP 6.6.1, with our DFT code for the band gap and the permittivities, and pydefect 0.10.1 for the correction"}, "notes": ["Only the nearest neighbours are listed, so longer bonds may be left out.", "The remaining notes are on the crystal's structure and ground state.", "The gap in r²SCAN is typically 20 to 30% too narrow, by our tests."], "caution": "Some of these results are doubtful; see the notes after them.", "structure": {"cell": {"a": 15.112, "b": 5.925, "c": 5.697}, "sites": [["Sr", "8c", 0.1116, 0.0205, 0], ["Sc", "4a", 0, 0, 0.4937], ["Ga", "4b", 0.25, 0.5722, 0.0238], ["O", "4b", 0.25, 0.6592, 0.3447], ["O", "8c", 0.012, 0.7465, 0.2459], ["O", "8c", 0.1441, 0.0663, 0.4721]], "relaxed_in": "r²SCAN", "starting_structure": "a calculated one from the Materials Project"}, "values": {"host_band_gap_eV": 4.5, "stable_charges": null, "transition_levels": [{"charges": "+1/-1", "above_valence_band_eV": null, "below_conduction_band_eV": null}]}, "ground_state": {"method": "r²SCAN", "program": "our DFT code", "energy_above_hull_meV_per_atom": 0, "magnetic_order": "none"}, "notes_on_the_results": {"notes": ["Charges from +1 to −1 were calculated, in a supercell of 90 atoms whose images lie 11.8 Å apart. There, at one mean-value k-point, away from Γ, VASP relaxed 13 defect structures with PBEsol, and then, with r²SCAN, the best at each charge that the defect held. A relaxation stops, often at its first step in the second functional, once it is predicted to gain under 4 meV more in the first or 8 meV in the second, and that gain is counted. One that runs out of steps may have up to 50 meV left. The size correction (after Kumagai and Oba) uses a static permittivity of 12 to 21 by axis. Of three sites it is on the one that is lowest at a charge of +1, by 0.54 and 1.23 eV in PBEsol. Its other charges were started only there, and on another site its levels may differ.", "VASP then ran HSE06 on three of the defect's structures and on the perfect cell, with the atoms held. Those are the states that were stable in r²SCAN or might become so, and the hybrid hasn't tested any other charge. The valence-band top is the perfect cell's highest level, moved by r²SCAN's step from its k-point to the true top, and the gap of 4.5 eV is HSE06's by our DFT code.", "As the Fermi level rises through the gap, the defect's charge seems to go from +1 to −1. (+1/−1) isn't settled: at a charge of 0, the study in r²SCAN, with self-interaction taken out, traps its electron, and the hybrid binds it less than that study does, and by under 0.6 eV if at all, on a structure from that study. Whatever that state's energy, the charges +1 and −1 cross 4.16 eV above the valence-band top and 0.34 eV below the conduction-band bottom, so the donor level is at least that deep. The charge of −1 may not be stable at all, since the state at a charge of 0 may lie lower.", "Counting from the valence-band top, the study from r²SCAN's energies, in the same gap, has (+1/0) at 4.06 eV; (0/−1) at 4.13 eV. That study's energy at a charge of 0 isn't plain r²SCAN's, whose self-interaction tends to spread a carrier. The trapped electron's energy is taken from its orbital, as calculated in the same structure without that carrier. Not all of that study's levels are settled.", "At a charge of +1, it has 2 Sc at 2.17 Å and 4 Sr at 2.67 to 2.84 Å, where O had 2 Sc at 2.06 Å and 4 Sr at 2.62 to 2.72 Å. At a charge of −1, it has 2 Sc at 2.17 Å and 2 Sr at 2.61 Å, where O had 2 Sc at 2.06 Å and 4 Sr at 2.62 to 2.72 Å (of which 2 Sr are now 2.92 to 2.96 Å away), and one Ga atom has moved 1.1 Å off its site.", "With self-interaction taken out, the study in r²SCAN traps an electron 0.44 eV from the conduction-band bottom, at a charge of 0. Methods can differ by half an eV or more on such a carrier, even on one structure.", "At a charge of −1 the extra electrons spread widely from each of the search's usual starting structures that settled in PBEsol, whose conduction band lies too low. So four distorted starting structures were relaxed again at a k-point where that band lies 0.40 eV higher. The lowest structure that kept those electrons localised was relaxed in r²SCAN at the usual k-point, and kept them there too.", "These further numbers aren't settled. A state at a charge of 0 isn't counted, since a carrier is bound less than in r²SCAN with its self-interaction taken out. If it is counted, then by HSE06's own states, at +1, 0 and −1, (+1/0) lies 0.01 eV inside the conduction band.", "HSE06 often makes so wide a gap too narrow, by a few tenths of an eV or, in the widest, by over 2 eV, so levels may lie further from one edge or both than is given, and one just inside the true gap may be missed."], "on_the_method": {"known_error": "Twenty donors' levels were 0.13 eV from measured ones on average, but the eight deeper than 0.1 eV were 0.3 off and the worst 1.2."}}, "run_times": {"this_property": ["Our DFT code, r²SCAN single point (18 atoms, 32 k-points): 11 s on 4 vCPUs (AMD EPYC).", "Our DFT code, HSE06 single point (18 atoms, 32 k-points): 54 s on 16 vCPUs (AMD EPYC).", "Our DFT code, r²SCAN single point with band energies (18 atoms, 75 k-points, bands at 4 k-points): 16 s on 4 vCPUs (AMD EPYC).", "Our DFT code, r²SCAN DFPT Γ-point phonons, permittivity and Born charges with their ground state (18 atoms, 32 k-points, further k-points of its own for the field's response): 6.7 min on 4 vCPUs (AMD EPYC 7R43).", "pydefect, finite-size charge corrections, 23 runs: 2 to 3 s each on 4 vCPUs, summing to 54 s.", "Its runs, timed or not, include those on the perfect crystal, and the semilocal search for the defect's structures."]}}